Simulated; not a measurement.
{"formula": "Y5GeS4", "space_group": "I4/m", "property": "orbital make-up of the electronic states", "method": {"name": "r²SCAN, with Löwdin's projections of the states", "program": "our DFT code", "known_error": "In our tests on 61 crystals, our DFT code and VASP agreed within 0.05 eV on a centre and 1 point on a share nine times in ten, but another choice of orbitals often changes a share by 10 to 60% of itself, and typically moves a centre by 0.1 eV, or by 0.3 for an early metal's d and 0.7 for a metal's p."}, "notes": ["Our DFT code projects the states on free atoms' orbitals, made orthogonal by Löwdin's method, and our own script averages over energy, so counts and shares are approximate.", "A shell's centre is the mean energy of the middle 80% of its filled states, over all its element's atoms, and its marks are the means around their 10% and 90% points. Its count includes its share of the bonds, so a formally empty shell has one too.", "Energies are from the Fermi level, and states are counted down to −17 eV. A shell may have gaps between its marks, so its centre is a mean and needn't be a level. Weight in a distant band can pull a mark far out, and the centre too.", "Densities of states are of both spins, and are converged to about 5%, except beside narrow peaks and in dips. Those at the Fermi level are averaged over about 0.1 eV, so beside a steep edge they take in its tail.", "The rest of the states lies in shells that aren't named, such as most elements' outer s, or in no orbital, as between the atoms. Most metals' empty p shells aren't projected on, so their neighbours' counts and shares take in part of that weight.", "The d shell of Y is wide enough to take in part of the neighbours' states, so its weight in the filled states and at the Fermi level can be too high."], "structure": {"cell": {"a": 8.872, "c": 5.606}, "sites": [["Y", "2a", 0, 0, 0], ["Y", "8h", 0.201, 0.3997, 0], ["Ge", "2b", 0, 0, 0.5], ["S", "8h", 0.0999, 0.6982, 0]], "relaxed_in": "r²SCAN", "starting_structure": "a calculated one from the Alexandria database"}, "values": {"filled_shells": {"Y 4d": {"electrons_per_atom": 2.1, "centre_eV": null, "lower_mark_eV": null, "upper_mark_eV": -0.5}, "Ge 4s": {"electrons_per_atom": 1.3, "centre_eV": -8.86, "lower_mark_eV": -9.1, "upper_mark_eV": -7.5}, "Ge 4p": {"electrons_per_atom": 3.2, "centre_eV": -2.28, "lower_mark_eV": -3.7, "upper_mark_eV": -1.6}, "S 3p": {"electrons_per_atom": 4.7, "centre_eV": -5.37, "lower_mark_eV": -6.3, "upper_mark_eV": -4.5}}, "states_at_the_fermi_level_per_eV_per_atom": 0.34, "mean_states_per_eV_per_atom_in_ranges_from_the_fermi_level": {"−1.5 to 0 eV": 0.19, "−0.3 to 0 eV": 0.32, "0 to 0.3 eV": 0.4, "0 to 1.5 eV": 0.53}, "shares_at_the_fermi_level_percent": {"Y 4d": 81, "S 3p": 7, "Ge 4p": 5, "the rest": 7}, "states_at_the_fermi_level_per_eV_per_atom_of_its_element": {"Y 4d": 0.56, "Ge 4s": 0.005, "Ge 4p": 0.16, "S 3p": 0.064}}, "ground_state": {"method": "r²SCAN", "program": "our DFT code", "energy_above_hull_meV_per_atom": 1, "magnetic_order": "none"}, "notes_on_the_results": {"notes": ["Part of Y 4d lies far down, among the s bands, which pull its lower mark down to −10.6 eV, and can pull its centre too, which comes out at −3.89 eV, so neither is given as a value.", "Within 1.5 eV of the Fermi level the density of states, per eV and atom and averaged over about 0.1 eV, is highest (0.74) at the upper end of that range. Within 1.5 eV of the Fermi level it is lowest (0.062) at the lower end of that range."]}, "run_times": {"this_property": ["Our DFT code, r²SCAN single point with density of states (10 atoms, 8×8×8 k-mesh, 14×14×14 k-mesh for the density of states): 28 s on 16 vCPUs (AMD EPYC)."]}}